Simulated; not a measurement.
{"formula": "NiS", "space_group": "P6_3/mmc", "property": "relaxed structure and ground state", "method": {"name": "r²SCAN+rVV10", "program": "dft", "in_general": "The crystal is relaxed with density functional theory in a plane-wave PAW code, using r²SCAN+rVV10, with spin. That is r²SCAN, a meta-GGA functional, with the nonlocal rVV10 term for dispersion forces. DFT starts from a learned potential's guess (PET-MAD or PET-OMat) where that lies near the starting structure, and from the starting structure too where the guess goes far. A few collinear magnetic orders are tried wherever a moment survives, and the relaxation keeps the starting symmetry unless such an order lowers it. All this is at 0 K, for perfectly ordered crystals, without zero-point energy, spin–orbit coupling or a Hubbard U."}, "structure": {"cell": {"a": 3.453, "c": 5.37}, "sites": [["Ni", "2a", 0, 0, 0], ["S", "2c", "1/3", "2/3", 0.25]], "relaxed_in": "r²SCAN+rVV10", "starting_structure": "a measured one from the Crystallography Open Database", "before_relaxation": {"space_group": "P6_3/mmc", "cell": {"a": 3.439, "c": 5.351}, "sites": [["Ni", "2a", 0, 0, 0], ["S", "2c", "1/3", "2/3", 0.25]]}}, "values": {"volume_Å3_per_atom": 13.87, "density_g_per_cm3": 5.43, "formation_energy_eV_per_atom": -0.506, "cohesive_energy_eV_per_atom": 4.5, "band_gap_eV": 0.64, "least_direct_gap_eV": 0.96, "magnetic_order": "antiferromagnetic", "net_spin_moment_μB_per_formula_unit": 0.0, "largest_atomic_spin_moment_μB": 1.19}, "measured": ["Measured at 300 K: a = 3.439 Å and c = 5.351 Å (Trahan et al., Physical Review B, 1970; COD 9009240). The relaxed volume is 1.2% larger."], "notes_on_the_results": {"notes": ["Relaxed NiS: space group P6_3/mmc, 4 atoms in the primitive cell, 13.87 Å³ per atom, 5.43 g/cm³", "Neighbours: Ni has 6 S at 2.40 Å and 2 Ni at 2.68 Å [NiS₆ octahedron]. S has 6 Ni at 2.40 Å.", "Formation energy: −0.506 eV per atom, from ferromagnetic fcc Ni (space group Fm-3m) and orthorhombic S₈ (space group Fddd).", "Magnetism: antiferromagnetic, with no net moment. Spins are opposed in all of the Ni–Ni pairs at 2.68 Å and in none at 3.45 Å. The spins form alternating (001) layers, 2.7 Å apart. The moments within atomic spheres, whose radii are about 0.4 of each atom's shortest bond and so grow with it, are Ni ±1.19 μB.", "This is the lowest state found from 15 collinear starts. On one structure close to the final one, rougher runs with fewer k-points give the states these energies in meV per Ni, by the share of Ni–Ni pairs that are opposed: this order (all at 2.68 Å, none at 3.45 Å and all at 4.37 Å), −272; half at 2.68 Å, none at 3.45 Å and half at 4.37 Å, −158; none at 2.68 Å, 2/3 at 3.45 Å and 2/3 at 4.37 Å, −137; half at 2.68 Å, 2/3 at 3.45 Å and half at 4.37 Å, −128; parallel (0.9 μB on Ni), 0. With each relaxed and with the full k-points, this state lies 255 meV per Ni below the state without moments. The list leaves out further states, from −117 up. In the list, the states at −158, −137, −128 and 0 are metals.", "Band gap (r²SCAN+rVV10): 0.64 eV, indirect, from A to a point near k = (0.25, 0, 0.4). The least direct gap is 0.96 eV, at a point near k = (0.21, 0, 0.43). Here k is in the reciprocal axes of the conventional cell."]}, "run_times": {"this_calculation": ["r²SCAN+rVV10 single point, 20 runs: from 3 s (4 atoms, 700 k-points, light settings) to 12 s (8 atoms, 400 k-points, spin-polarised, light settings) on 4 vCPUs (AMD EPYC), summing to 2.1 min.", "r²SCAN+rVV10 relaxation, 6 runs (4 atoms, spin-polarised): from 9 s (486 k-points, 6 steps) to 18 s (968 k-points, 6 steps) on 4 vCPUs (AMD EPYC), summing to 71 s.", "r²SCAN+rVV10 relaxation, 5 runs (spin-polarised): from 7 s (8 atoms, 360 k-points, 6 steps) to 18 s (4 atoms, 4,719 k-points, 4 steps) on 16 vCPUs, summing to 72 s.", "r²SCAN+rVV10 single point with band energies (4 atoms, 847 k-points, bands at 277 k-points, spin-polarised): 5 s on 16 vCPUs (AMD EPYC).", "r²SCAN+rVV10 single point with band energies, 2 runs (4 atoms, 847 k-points, spin-polarised): 7 s (bands at 30 k-points) and 8 s (bands at 105 k-points) on 4 vCPUs (AMD EPYC).", "Together these used 35 vCPU-minutes."]}}